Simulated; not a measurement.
{"material": "amorphous Al₀.₈Si₀.₂O₁.₆ on Si", "family": "amorphous insulators on silicon, germanium and other cubic channels", "design": {"channel": "Si", "host": "Al", "guest": "Si", "share": 0.2, "nitrogen": 0}, "what": "one periodic stack of amorphous Al₀.₈Si₀.₂O₁.₆ and Si(001), with two interfaces", "formula": "Al40O96Si98", "method": "A stack is periodic, with two abrupt interfaces on Si(001), and has no native oxide, interlayer, hydrogen or fixed charge. The insulator has just enough extra anions to take the electrons of the faces' cut bonds. The insulator was melted and quenched between the faces by the learned potential PET-MAD, with every mass set to 25 u, under restraints that keep the channel whole, its back bonds free of anions, the anions apart and the film unpolarised. Then r²SCAN relaxed it for up to about eight steps at one k-point, with the channel's inner planes held, and lined up the two sides by the potentials at their atoms. The insulator's edges are medians over 6 cells of the glass alone, which PET-MAD quenched and r²SCAN relaxed. They are from PBE0 with 1/ε∞ of exact exchange, in one snapshot of PET-MAD's zero-point and 300 K vibrations. The channel's edges are HSE06's at r²SCAN's lattice, with the valence edge raised as spin–orbit coupling raises r²SCAN's. The code is our DFT code, but for the channel's lattice and spin–orbit shift and the glass's ε∞, which are VASP's.", "check_against_measurements": {"summary": "This method failed its check, against internal photoemission from one group on 12 channels and photoemission from seven groups on silicon. Between channels, a change in the insulator's conduction edge over the channel's valence edge was 0.68 eV off (root mean square), where 0.5 was allowed and predicting no change gives 0.70. A change of insulator was 0.69 eV off for electrons, against 0.64, and 0.87 for holes, against 0.92. Without silica, both were about twice as far off as predicting no change. Against internal photoemission, the conduction edges of insulators other than silica lay 0.5 eV too low on silicon, on average, and 0.5 eV too high on germanium. Barriers for holes were 0.7 eV too high on average, and Al₂O₃'s and HfO₂'s on silicon 0.9 to 2.3 eV too high. Nine of the alloy channels weren't compared, SiGe among them. The channel's gap, which the barrier for electrons subtracts, is unchecked, as are the density, the permittivity and the bonds.", "properties": {}}, "caveats": ["The potential feels no long-range field, and it sets where the ions near the interface end up, and so the interface's dipole. Melting eight pairs again in r²SCAN moved their mean barriers by up to 0.7 eV, and the standard errors leave that out.", "A stack has a gap if r²SCAN gives it over 0.3 eV at its one k-point. The others are averaged in, and the mean is unsound if they are the majority.", "By our own rule, a cell is partly crystallised if its cations' strongest Bragg peak is over half a perfect crystal's. Glassy ones have 0.15 to 0.4 of it, and some lie between.", "The hybrid's gaps of these glasses can miss those of real films by about 2 eV either way. Silica's is 9.9 eV against a measured 8.9 (Afanas'ev and Stesmans, 2000)."], "why_null": "On silicon, melts by this potential put the conduction edges of Al₂O₃, AlN and ZrO₂ 0.9 to 1.7 eV below those from internal photoemission, so such melts' barriers are left null where the cations are mostly Al or mostly Zr.", "against_photoemission": "This very pair wasn't compared. In the check's Al₂O₃ on Si, the insulator's conduction edge over the channel's valence edge is 1.37 eV below the median of 4 series of measurements (whose values span 0.6 eV), and the barrier for holes is 1.87 eV above the median of 6 series of measurements (whose values span 1.0 eV). This design may miss by another amount.", "this_stack": {"electron_barrier_ev": null, "hole_barrier_ev": null, "r2scan_gap_at_one_k_point_ev": 1.227}, "mean_of_all_stacks": {"electron_barrier_ev": null, "hole_barrier_ev": null, "percent_with_a_gap": 90.0}, "partly_crystallised": false, "strongest_bragg_peak_of_the_cations": 0.302, "mean_atom_of_the_channel_faces": {"bonds_to_insulator_anions": 2.0, "bonds_to_insulator_cations": 0.062, "bonds_along_the_face": 0.0, "share_with_under_four_bonds": 0.0}, "largest_force_left_ev_angstrom": 0.06, "quench_ps": 14.1, "structure_from_learned_potential": {"lattice_angstrom": [[10.88, 0.0, 0.0], [0.0, 10.88, 0.0], [0.0, 0.0, 30.682]], "sites_fractional": [["Si", 0.9816, 0.9863, 0.4435], ["Si", 0.2748, 0.2584, 0.4458], ["Si", 0.9752, 0.4721, 0.44], ["Si", 0.2695, 0.7759, 0.4435], ["Si", 0.4642, 0.9923, 0.4474], ["Si", 0.758, 0.2796, 0.4433], ["Si", 0.4908, 0.4712, 0.4445], ["Si", 0.7744, 0.7685, 0.4453], ["Si", 0.1292, 0.369, 0.401], ["Si", 0.3698, 0.1216, 0.3965], ["Si", 0.1246, 0.8781, 0.399], ["Si", 0.3752, 0.6213, 0.4034], ["Si", 0.6264, 0.3791, 0.3948], ["Si", 0.8655, 0.1255, 0.4017], ["Si", 0.6214, 0.8808, 0.406], ["Si", 0.8743, 0.625, 0.3986], ["Si", 1.0, 0.2447, 0.3564], ["Si", 0.2458, 0.9992, 0.3532], ["Si", 0.0016, 0.7497, 0.355], ["Si", 0.2496, 0.5005, 0.3563], ["Si", 0.4996, 0.248, 0.354], ["Si", 0.7446, 0.9992, 0.3566], ["Si", 0.5031, 0.7484, 0.3583], ["Si", 0.7507, 0.505, 0.3529], ["Si", 0.125, 0.125, 0.3103], ["Si", 0.375, 0.375, 0.3103], ["Si", 0.125, 0.625, 0.3103], ["Si", 0.375, 0.875, 0.3103], ["Si", 0.625, 0.125, 0.3103], ["Si", 0.875, 0.375, 0.3103], ["Si", 0.625, 0.625, 0.3103], ["Si", 0.875, 0.875, 0.3103], ["Si", 0.0, 0.0, 0.2659], ["Si", 0.25, 0.25, 0.2659], ["Si", 0.0, 0.5, 0.2659], ["Si", 0.25, 0.75, 0.2659], ["Si", 0.5, 0.0, 0.2659], ["Si", 0.75, 0.25, 0.2659], ["Si", 0.5, 0.5, 0.2659], ["Si", 0.75, 0.75, 0.2659], ["Si", 0.125, 0.375, 0.2216], ["Si", 0.375, 0.125, 0.2216], ["Si", 0.125, 0.875, 0.2216], ["Si", 0.375, 0.625, 0.2216], ["Si", 0.625, 0.375, 0.2216], ["Si", 0.875, 0.125, 0.2216], ["Si", 0.625, 0.875, 0.2216], ["Si", 0.875, 0.625, 0.2216], ["Si", 0.0, 0.25, 0.1773], ["Si", 0.25, 0.0, 0.1773], ["Si", 0.0, 0.75, 0.1773], ["Si", 0.25, 0.5, 0.1773], ["Si", 0.5, 0.25, 0.1773], ["Si", 0.75, 0.0, 0.1773], ["Si", 0.5, 0.75, 0.1773], ["Si", 0.75, 0.5, 0.1773], ["Si", 0.125, 0.125, 0.133], ["Si", 0.375, 0.375, 0.133], ["Si", 0.125, 0.625, 0.133], ["Si", 0.375, 0.875, 0.133], ["Si", 0.625, 0.125, 0.133], ["Si", 0.875, 0.375, 0.133], ["Si", 0.625, 0.625, 0.133], ["Si", 0.875, 0.875, 0.133], ["Si", 0.9974, 0.0001, 0.0853], ["Si", 0.2473, 0.2551, 0.0891], ["Si", 0.999, 0.5005, 0.0882], ["Si", 0.2482, 0.7555, 0.0881], ["Si", 0.4976, 0.9976, 0.0895], ["Si", 0.7542, 0.2484, 0.0869], ["Si", 0.4998, 0.4971, 0.0889], ["Si", 0.7464, 0.7584, 0.089], ["Si", 0.1253, 0.3777, 0.0421], ["Si", 0.3727, 0.1256, 0.0483], ["Si", 0.1279, 0.8786, 0.0405], ["Si", 0.3716, 0.6236, 0.0466], ["Si", 0.6297, 0.377, 0.044], ["Si", 0.8717, 0.1237, 0.0373], ["Si", 0.6166, 0.876, 0.0424], ["Si", 0.8797, 0.6397, 0.0475], ["Si", 0.0279, 0.2316, 0.9965], ["Si", 0.238, 0.0281, 0.9991], ["Si", 0.0184, 0.7348, 0.9973], ["Si", 0.2292, 0.5294, 0.9999], ["Si", 0.5112, 0.2323, 0.0051], ["Si", 0.7101, 0.0213, 0.9958], ["Si", 0.5164, 0.7166, 0.0018], ["Si", 0.7408, 0.5314, 0.0061], ["Al", 0.636, 0.3535, 0.7233], ["O", 0.8832, 0.623, 0.6515], ["O", 0.2975, 0.4903, 0.9544], ["O", 0.2606, 0.9673, 0.6478], ["Si", 0.1816, 0.3811, 0.6423], ["Al", 0.2974, 0.5324, 0.5848], ["O", 0.4987, 0.9066, 0.8974], ["O", 0.0019, 0.4977, 0.7925], ["Al", 0.242, 0.6328, 0.6839], ["O", 0.916, 0.6903, 0.8651], ["Al", 0.9586, 0.7486, 0.6692], ["O", 0.7397, 0.8754, 0.8534], ["Al", 0.5361, 0.1669, 0.8425], ["O", 0.4031, 0.2601, 0.8196], ["O", 0.0326, 0.2555, 0.5526], ["O", 0.9969, 0.4503, 0.8891], ["O", 0.7421, 0.4453, 0.7588], ["O", 0.7201, 0.5411, 0.8447], ["O", 0.9866, 0.9084, 0.644], ["O", 0.8465, 0.3561, 0.6217], ["Al", 0.8816, 0.7948, 0.5208], ["Si", 0.3705, 0.379, 0.9301], ["Al", 0.2894, 0.2047, 0.8585], ["Al", 0.2742, 0.7877, 0.7593], ["O", 0.8969, 0.8049, 0.7166], ["O", 0.3414, 0.844, 0.5713], ["O", 0.9952, 0.293, 0.9475], ["O", 0.4109, 0.336, 0.4595], ["O", 0.1224, 0.7456, 0.675], ["O", 0.4421, 0.8375, 0.7667], ["O", 0.0824, 0.4807, 0.6263], ["O", 0.5187, 0.4771, 0.8166], ["O", 0.9619, 0.3975, 0.7029], ["O", 0.2253, 0.8135, 0.8176], ["O", 0.3701, 0.7213, 0.7057], ["Al", 0.8628, 0.024, 0.6583], ["O", 0.3105, 0.9863, 0.9558], ["O", 0.544, 0.6031, 0.7497], ["Al", 0.877, 0.3996, 0.9267], ["O", 0.8266, 0.1186, 0.811], ["Si", 0.1117, 0.6269, 0.5132], ["O", 0.3059, 0.6341, 0.6299], ["O", 0.673, 0.0869, 0.8726], ["O", 0.0975, 0.0663, 0.7022], ["O", 0.6684, 0.2052, 0.737], ["O", 0.0325, 0.0535, 0.4858], ["Al", 0.0014, 0.8037, 0.8985], ["O", 0.4508, 0.7389, 0.9542], ["O", 0.4952, 0.9946, 0.6926], ["O", 0.2321, 0.2063, 0.4925], ["O", 0.8829, 0.1311, 0.6999], ["Al", 0.6552, 0.5571, 0.7895], ["O", 0.6631, 0.4703, 0.5844], ["O", 0.259, 0.0362, 0.8642], ["O", 0.4446, 0.5908, 0.5689], ["O", 0.2005, 0.7171, 0.4846], ["O", 0.7334, 0.7093, 0.79], ["Al", 0.7139, 0.9984, 0.8169], ["O", 0.2011, 0.9109, 0.7358], ["O", 0.5536, 0.5087, 0.4898], ["O", 0.2862, 0.4253, 0.7773], ["O", 0.8773, 0.91, 0.5572], ["Al", 0.4383, 0.263, 0.5991], ["O", 0.4358, 0.1522, 0.8877], ["O", 0.7468, 0.3431, 0.9011], ["O", 0.7203, 0.9569, 0.657], ["Si", 0.4899, 0.7519, 0.9039], ["O", 0.3689, 0.8802, 0.4599], ["Al", 0.5482, 0.483, 0.5458], ["Al", 0.6662, 0.9422, 0.8997], ["Al", 0.1364, 0.9138, 0.6802], ["O", 0.0077, 0.7092, 0.5351], ["O", 0.4853, 0.0827, 0.4889], ["Al", 0.9988, 0.1792, 0.8158], ["O", 0.2401, 0.4463, 0.6878], ["O", 0.4711, 0.3545, 0.7418], ["O", 0.6706, 0.2515, 0.4846], ["Al", 0.9889, 0.9768, 0.5865], ["Si", 0.4974, 0.7292, 0.7323], ["O", 0.2992, 0.3747, 0.6069], ["Al", 0.2824, 0.979, 0.5887], ["Si", 0.2389, 0.7117, 0.8589], ["O", 0.1196, 0.6253, 0.9866], ["O", 0.6085, 0.1306, 0.9849], ["O", 0.5539, 0.0447, 0.8032], ["O", 0.0433, 0.531, 0.481], ["Si", 0.4258, 0.3868, 0.792], ["O", 0.7552, 0.7226, 0.4951], ["O", 0.8276, 0.4959, 0.9658], ["O", 0.4223, 0.2883, 0.9676], ["Si", 0.1876, 0.0737, 0.7461], ["Al", 0.1429, 0.9545, 0.8368], ["Al", 0.9666, 0.2531, 0.6023], ["O", 0.1376, 0.0267, 0.5666], ["O", 0.1686, 0.5881, 0.8385], ["Al", 0.8004, 0.1298, 0.7504], ["Al", 0.6197, 0.4228, 0.8677], ["Al", 0.0259, 0.2269, 0.7055], ["O", 0.1737, 0.2375, 0.7381], ["O", 0.0899, 0.26, 0.6479], ["Al", 0.5154, 0.2382, 0.4978], ["O", 0.4766, 0.3238, 0.5457], ["O", 0.2514, 0.3086, 0.9045], ["Al", 0.7496, 0.7071, 0.8514], ["Al", 0.0759, 0.3029, 0.8915], ["O", 0.9609, 0.79, 0.953], ["O", 0.9433, 0.2543, 0.7662], ["O", 0.3829, 0.7001, 0.8711], ["O", 0.387, 0.1071, 0.6015], ["Al", 0.775, 0.2178, 0.8625], ["O", 0.6709, 0.4231, 0.6739], ["O", 0.5891, 0.2634, 0.6201], ["O", 0.1953, 0.5468, 0.5444], ["O", 0.746, 0.9645, 0.7608], ["O", 0.6206, 0.7985, 0.7106], ["Al", 0.4167, 0.7342, 0.6009], ["O", 0.0117, 0.933, 0.8659], ["O", 0.6289, 0.6224, 0.9907], ["O", 0.1389, 0.2514, 0.8396], ["O", 0.3569, 0.2293, 0.6751], ["O", 0.3366, 0.085, 0.7545], ["O", 0.1989, 0.6445, 0.7478], ["O", 0.6267, 0.7119, 0.893], ["O", 0.1568, 0.7545, 0.8981], ["Al", 0.7668, 0.8105, 0.7459], ["Al", 0.3765, 0.0783, 0.6604], ["O", 0.5264, 0.8121, 0.6325], ["Al", 0.109, 0.1466, 0.5227], ["O", 0.1008, 0.0559, 0.7922], ["Al", 0.9015, 0.4114, 0.7559], ["Al", 0.4734, 0.0036, 0.7551], ["Al", 0.1651, 0.5277, 0.7835], ["O", 0.6436, 0.2858, 0.8348], ["Si", 0.5934, 0.8945, 0.6674], ["Al", 0.9987, 0.5598, 0.8482], ["Si", 0.6862, 0.3766, 0.624], ["Al", 0.3735, 0.0135, 0.906], ["O", 0.8918, 0.8687, 0.4616], ["O", 0.87, 0.3744, 0.4564], ["O", 0.1321, 0.1287, 0.9838], ["O", 0.9381, 0.222, 0.8689], ["O", 0.9122, 0.1047, 0.6117], ["O", 0.7347, 0.9539, 0.9496], ["Al", 0.9334, 0.4763, 0.6515], ["O", 0.4824, 0.4232, 0.9], ["Al", 0.3111, 0.3197, 0.7199]]}, "structure_after_r2scan": {"lattice_angstrom": [[10.88, 0.0, 0.0], [0.0, 10.88, 0.0], [0.0, 0.0, 30.682]], "sites_fractional": [["Si", 0.983, 0.9866, 0.443], ["Si", 0.2755, 0.2584, 0.4446], ["Si", 0.976, 0.473, 0.4401], ["Si", 0.271, 0.775, 0.4427], ["Si", 0.4652, 0.9912, 0.4463], ["Si", 0.7594, 0.2805, 0.4426], ["Si", 0.4914, 0.4711, 0.4434], ["Si", 0.7752, 0.7686, 0.445], ["Si", 0.1294, 0.3707, 0.4009], ["Si", 0.3702, 0.1211, 0.396], ["Si", 0.1258, 0.8782, 0.399], ["Si", 0.3755, 0.621, 0.4029], ["Si", 0.6275, 0.3794, 0.3944], ["Si", 0.8662, 0.1255, 0.4018], ["Si", 0.6227, 0.8808, 0.4059], ["Si", 0.8746, 0.6252, 0.3988], ["Si", 0.0004, 0.2453, 0.3563], ["Si", 0.2461, 0.999, 0.3527], ["Si", 0.0018, 0.75, 0.3548], ["Si", 0.2498, 0.5005, 0.3558], ["Si", 0.4997, 0.2483, 0.3537], ["Si", 0.7456, 0.9993, 0.3563], ["Si", 0.5034, 0.7487, 0.3579], ["Si", 0.7517, 0.5054, 0.3526], ["Si", 0.125, 0.125, 0.3103], ["Si", 0.375, 0.375, 0.3103], ["Si", 0.125, 0.625, 0.3103], ["Si", 0.375, 0.875, 0.3103], ["Si", 0.625, 0.125, 0.3103], ["Si", 0.875, 0.375, 0.3103], ["Si", 0.625, 0.625, 0.3103], ["Si", 0.875, 0.875, 0.3103], ["Si", 0.0, 0.0, 0.2659], ["Si", 0.25, 0.25, 0.2659], ["Si", 0.0, 0.5, 0.2659], ["Si", 0.25, 0.75, 0.2659], ["Si", 0.5, 0.0, 0.2659], ["Si", 0.75, 0.25, 0.2659], ["Si", 0.5, 0.5, 0.2659], ["Si", 0.75, 0.75, 0.2659], ["Si", 0.125, 0.375, 0.2216], ["Si", 0.375, 0.125, 0.2216], ["Si", 0.125, 0.875, 0.2216], ["Si", 0.375, 0.625, 0.2216], ["Si", 0.625, 0.375, 0.2216], ["Si", 0.875, 0.125, 0.2216], ["Si", 0.625, 0.875, 0.2216], ["Si", 0.875, 0.625, 0.2216], ["Si", 0.0, 0.25, 0.1773], ["Si", 0.25, 0.0, 0.1773], ["Si", 0.0, 0.75, 0.1773], ["Si", 0.25, 0.5, 0.1773], ["Si", 0.5, 0.25, 0.1773], ["Si", 0.75, 0.0, 0.1773], ["Si", 0.5, 0.75, 0.1773], ["Si", 0.75, 0.5, 0.1773], ["Si", 0.125, 0.125, 0.133], ["Si", 0.375, 0.375, 0.133], ["Si", 0.125, 0.625, 0.133], ["Si", 0.375, 0.875, 0.133], ["Si", 0.625, 0.125, 0.133], ["Si", 0.875, 0.375, 0.133], ["Si", 0.625, 0.625, 0.133], ["Si", 0.875, 0.875, 0.133], ["Si", 0.9982, 0.9997, 0.0855], ["Si", 0.2479, 0.2544, 0.0891], ["Si", 0.9997, 0.5001, 0.0882], ["Si", 0.2489, 0.7545, 0.0883], ["Si", 0.4982, 0.997, 0.0897], ["Si", 0.7539, 0.2481, 0.0869], ["Si", 0.5005, 0.4964, 0.0889], ["Si", 0.7479, 0.7567, 0.089], ["Si", 0.1257, 0.3769, 0.0418], ["Si", 0.3735, 0.1251, 0.0484], ["Si", 0.1287, 0.8775, 0.0405], ["Si", 0.3721, 0.6227, 0.0466], ["Si", 0.6297, 0.3764, 0.0438], ["Si", 0.8719, 0.1227, 0.0372], ["Si", 0.617, 0.8744, 0.0425], ["Si", 0.8809, 0.6383, 0.047], ["Si", 0.0297, 0.2286, 0.9968], ["Si", 0.2396, 0.0266, 0.9998], ["Si", 0.0203, 0.7334, 0.9973], ["Si", 0.23, 0.5286, 1.0], ["Si", 0.5126, 0.2307, 0.0054], ["Si", 0.7105, 0.0197, 0.9966], ["Si", 0.5183, 0.7146, 0.002], ["Si", 0.7415, 0.5298, 0.006], ["Al", 0.6368, 0.3497, 0.7231], ["O", 0.8864, 0.6196, 0.6515], ["O", 0.3, 0.4889, 0.9545], ["O", 0.2636, 0.9648, 0.6474], ["Si", 0.1845, 0.3776, 0.6425], ["Al", 0.2995, 0.5301, 0.5844], ["O", 0.5007, 0.903, 0.8973], ["O", 0.0022, 0.4959, 0.7927], ["Al", 0.2443, 0.6295, 0.6837], ["O", 0.9169, 0.6889, 0.8651], ["Al", 0.9617, 0.7456, 0.669], ["O", 0.74, 0.8715, 0.854], ["Al", 0.5377, 0.1638, 0.8424], ["O", 0.4045, 0.257, 0.8196], ["O", 0.0375, 0.2523, 0.5534], ["O", 0.9975, 0.4467, 0.8888], ["O", 0.7435, 0.4406, 0.7586], ["O", 0.7244, 0.5363, 0.8443], ["O", 0.9892, 0.9052, 0.644], ["O", 0.8487, 0.3526, 0.622], ["Al", 0.883, 0.7969, 0.52], ["Si", 0.3721, 0.377, 0.9305], ["Al", 0.2917, 0.201, 0.859], ["Al", 0.2759, 0.7841, 0.759], ["O", 0.8988, 0.7997, 0.7165], ["O", 0.3437, 0.8406, 0.5716], ["O", 0.9963, 0.2886, 0.9471], ["O", 0.4116, 0.3361, 0.4588], ["O", 0.1254, 0.7431, 0.6749], ["O", 0.4452, 0.8348, 0.7662], ["O", 0.0853, 0.4776, 0.6268], ["O", 0.5211, 0.4745, 0.8166], ["O", 0.9629, 0.3945, 0.703], ["O", 0.2281, 0.8119, 0.8169], ["O", 0.3726, 0.7168, 0.706], ["Al", 0.866, 0.0206, 0.6583], ["O", 0.3123, 0.9839, 0.9563], ["O", 0.5472, 0.6003, 0.7499], ["Al", 0.8787, 0.3962, 0.927], ["O", 0.8281, 0.115, 0.8099], ["Si", 0.1129, 0.628, 0.5129], ["O", 0.3094, 0.6305, 0.6301], ["O", 0.6755, 0.084, 0.872], ["O", 0.1003, 0.0636, 0.7023], ["O", 0.6693, 0.2011, 0.7362], ["O", 0.0315, 0.0515, 0.4864], ["Al", 0.0006, 0.8053, 0.8984], ["O", 0.4523, 0.7358, 0.954], ["O", 0.4982, 0.9907, 0.6921], ["O", 0.2331, 0.2062, 0.4915], ["O", 0.8853, 0.1264, 0.7004], ["Al", 0.6579, 0.553, 0.7897], ["O", 0.6654, 0.4657, 0.5839], ["O", 0.2598, 0.0323, 0.8648], ["O", 0.4478, 0.5871, 0.5692], ["O", 0.2034, 0.7154, 0.4842], ["O", 0.7349, 0.7056, 0.79], ["Al", 0.7162, 0.9946, 0.8173], ["O", 0.2048, 0.9078, 0.7352], ["O", 0.5529, 0.5088, 0.4893], ["O", 0.2881, 0.4251, 0.7787], ["O", 0.8761, 0.9094, 0.5577], ["Al", 0.4414, 0.2596, 0.5978], ["O", 0.4376, 0.147, 0.8872], ["O", 0.7482, 0.3399, 0.901], ["O", 0.7233, 0.9532, 0.657], ["Si", 0.4906, 0.7483, 0.9038], ["O", 0.3696, 0.8797, 0.4595], ["Al", 0.5508, 0.4801, 0.5449], ["Al", 0.6674, 0.941, 0.9002], ["Al", 0.1395, 0.9116, 0.6799], ["O", 0.0107, 0.7135, 0.5346], ["O", 0.486, 0.0817, 0.488], ["Al", 0.0008, 0.1744, 0.8157], ["O", 0.2436, 0.4428, 0.6879], ["O", 0.4718, 0.3518, 0.7421], ["O", 0.6713, 0.2533, 0.4841], ["Al", 0.9908, 0.9748, 0.5858], ["Si", 0.5, 0.7259, 0.7323], ["O", 0.3014, 0.3723, 0.6068], ["Al", 0.2849, 0.9762, 0.588], ["Si", 0.2392, 0.7116, 0.8586], ["O", 0.1216, 0.6247, 0.9852], ["O", 0.6092, 0.129, 0.9846], ["O", 0.5564, 0.0417, 0.803], ["O", 0.0429, 0.5302, 0.4819], ["Si", 0.4269, 0.3847, 0.7925], ["O", 0.7564, 0.7231, 0.495], ["O", 0.8262, 0.4934, 0.965], ["O", 0.4242, 0.2838, 0.9668], ["Si", 0.1912, 0.0707, 0.746], ["Al", 0.1444, 0.9513, 0.837], ["Al", 0.9689, 0.2499, 0.6023], ["O", 0.1398, 0.0237, 0.5664], ["O", 0.1678, 0.5882, 0.8388], ["Al", 0.7997, 0.1236, 0.75], ["Al", 0.6223, 0.4198, 0.8684], ["Al", 0.0279, 0.2239, 0.7064], ["O", 0.1779, 0.2343, 0.738], ["O", 0.0915, 0.2576, 0.6483], ["Al", 0.5164, 0.237, 0.4963], ["O", 0.4785, 0.3216, 0.5451], ["O", 0.2539, 0.3068, 0.9042], ["Al", 0.7504, 0.7033, 0.8516], ["Al", 0.077, 0.299, 0.8917], ["O", 0.9627, 0.7885, 0.9527], ["O", 0.9492, 0.2519, 0.7661], ["O", 0.3824, 0.6975, 0.871], ["O", 0.3899, 0.104, 0.601], ["Al", 0.7761, 0.2157, 0.8624], ["O", 0.6709, 0.4193, 0.6736], ["O", 0.5913, 0.2593, 0.6196], ["O", 0.1952, 0.5493, 0.5451], ["O", 0.7468, 0.9596, 0.7609], ["O", 0.6228, 0.7948, 0.7103], ["Al", 0.4195, 0.7303, 0.6004], ["O", 0.0099, 0.9329, 0.8645], ["O", 0.6303, 0.6208, 0.9896], ["O", 0.1407, 0.245, 0.8402], ["O", 0.3595, 0.2259, 0.6747], ["O", 0.3404, 0.0816, 0.7537], ["O", 0.2003, 0.6413, 0.7477], ["O", 0.6249, 0.7043, 0.8913], ["O", 0.1577, 0.7606, 0.8969], ["Al", 0.7689, 0.806, 0.746], ["Al", 0.3795, 0.0755, 0.6598], ["O", 0.5301, 0.8078, 0.6321], ["Al", 0.1117, 0.1454, 0.5219], ["O", 0.1044, 0.0521, 0.7919], ["Al", 0.9035, 0.4075, 0.7562], ["Al", 0.4769, 0.0002, 0.7548], ["Al", 0.1656, 0.5259, 0.7839], ["O", 0.6447, 0.283, 0.8347], ["Si", 0.5963, 0.8905, 0.6672], ["Al", 0.9982, 0.5576, 0.8486], ["Si", 0.6881, 0.373, 0.6238], ["Al", 0.3751, 0.0095, 0.9065], ["O", 0.8933, 0.8685, 0.4614], ["O", 0.8711, 0.3748, 0.4566], ["O", 0.1341, 0.1267, 0.9832], ["O", 0.9383, 0.22, 0.8679], ["O", 0.9154, 0.1019, 0.6121], ["O", 0.7357, 0.9527, 0.9499], ["Al", 0.936, 0.4731, 0.6516], ["O", 0.4834, 0.4204, 0.8997], ["Al", 0.3143, 0.3153, 0.7195]]}, "definitions": "The barrier for holes is the channel's valence edge less the insulator's, and that for electrons is the insulator's conduction edge less the channel's. By our own rule, the glass's valence edge passes over one filled level for every 20 anions, which in oxides usually puts it 0.2 to 0.7 eV under the highest, and with nitrogen can put it further. Its conduction edge passes over up to as many empty levels that are spread over fewer than ten atoms.", "run_times": ["r²SCAN and HSE06 on the channel's crystal in our DFT code (8 atoms): 26 s on 16 vCPUs (Intel Xeon).", "melt, quench and vibrations of the glass with PET-MAD, 6 runs (117 atoms): 1,820 to 1,961 s each on 4 vCPUs (AMD EPYC).", "r²SCAN relaxation of the glass in our DFT code, 6 runs (117 atoms): 81 to 266 s each on 16 vCPUs (AMD EPYC).", "levels of the glass in our DFT code, once with HSE06 and twice with dielectric-dependent PBE0, 6 runs (117 atoms): 115 to 319 s each on 16 vCPUs (AMD EPYC).", "melt and quench of the insulator on the channel with PET-MAD, 10 runs (234 atoms): 831 to 1,575 s each on 16 vCPUs (AMD EPYC, Intel Xeon).", "r²SCAN relaxation of the stack in our DFT code, 10 runs (234 atoms): 92 to 159 s each on 16 vCPUs (AMD EPYC, Intel Xeon)."]}